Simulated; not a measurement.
{"material": "amorphous SiO₂/largely crystalline HfO₂ with an oxide layer of 50% Ce and 50% Sc", "family": "dipole layers between amorphous silica and largely crystalline hafnia", "design": {"dopant": "Sc", "codopant": "Ce", "share": 50}, "added_cations_1e14_per_cm2": {"Ce": 3.63, "Sc": 3.63}, "method": "Learned potentials made this structure. NEP89 quenched the two films, and PET-MAD relaxed them, and then, with every mass set to 25 u, melted the middle of the stack at 5000 K, held it at 3200 K for 4.5 ps, cooled it to 1400 K in 9 ps and then to 100 K, and relaxed it. r²SCAN at 500 eV (PAW, Γ point, dipole correction) then relaxed it for up to 12 steps, towards 0.12 eV/Å. Atoms tagged 0 stayed where the potentials put them, and those tagged 2 moved as one body. The undoped stacks' and crystalline oxides' values were calculated beforehand in the DFT code, with the same PAW files. A threshold shift is the vacuum step of a blank, which is the same stack with a layer of HfO₂, less this stack's.", "check_against_measurements": "This method missed its check: for six elements, differences between mean shifts were 0.32 V off, where 0.25 was allowed and predicting no change gives 0.44. That supports a large change's direction, and not its size. The other quantities are unchecked. No measured shift was compared for Ce. Measured with Sc alone, in other stacks: −0.05 V for a whole film of its oxide, with fixed charge taken out (Adachi et al., ECS Transactions 11(4), 157, 2007).", "limits": "There is no silicon channel, gate metal or fixed charge, and the layer was put at the interface by hand. The potentials have no explicit long-range electrostatics. PET-MAD's energies favour large dipoles more than r²SCAN's do, so it probably exaggerates differences between layers. The slab's free faces can set its gap. The melt's height is fixed by an assumed volume for each oxide, which the added thickness mostly repeats.", "note": "This is one small glass. Its step scatters from glass to glass by 0.6 to 1.2 V, depending on the layer, so only the mean of many is a prediction. A state's shares are as the DFT code divides it among the atoms, and another division would give other shares.", "zero_of_the_shifts": "The blank only adds HfO₂ to HfO₂, which should shift nothing, yet its vacuum step lies 0.26 ± 0.05 V from that of the stack with no layer, for an unknown cause. So the zero of these shifts is unsure by about that much, and those from the blank were mostly more negative than the measured ones.", "threshold_shift_of_all_cells_V": {"mean": -0.417, "standard_error": 0.062, "cells": 126, "mean_from_the_stack_with_no_layer": -0.152}, "r2SCAN": {"vacuum_step_hafnia_less_silica_eV": -0.628, "slab_gap_eV": 1.358, "highest_filled_state_shares": {"O": 0.95, "Si": 0.0, "Hf": 0.04, "Sc": 0.0, "Ce": 0.0}, "lowest_empty_state_shares": {"O": 0.04, "Si": 0.0, "Hf": 0.0, "Sc": 0.0, "Ce": 0.95}, "threshold_shift_V": -0.146, "largest_force_left_eV_per_angstrom": 3.205, "dopants": {"Ce": {"effective_coordination_number": 4.93, "oxygen_bond_angstrom": 2.189, "share_of_its_oxygens_on_Si": 0.26, "share_of_its_oxygens_on_Hf": 0.74}, "Sc": {"effective_coordination_number": 5.44, "oxygen_bond_angstrom": 2.114, "share_of_its_oxygens_on_Si": 0.12, "share_of_its_oxygens_on_Hf": 0.88}}, "Si_O_Si_bridges": 44, "oxygens_on_one_Si": 8, "O_O_bonds": 0}, "structure_from_the_learned_potentials": {"cell_angstrom": [10.5, 10.5, 29.0], "elements": "O O O O O O Si O O O O Si O Si O O O O O O Si Si O O O Si O O Si Si O O Si O O O Si Si O O O Si O Si O Si O O O O O Si Si Si O O Si Si O Si O Si O Si O O O Si O O O Si O O O Hf O O O Hf Hf Hf O O O Hf Hf O O O O O O O O O O O Hf O O Hf O Hf O Hf O O Hf Hf O O Hf O O Hf Hf Hf O O O O O Hf Hf Hf O O O O O O Hf O O O Hf Hf O O Hf Hf O O O O O Sc O O O O Sc Sc Ce Sc O O Ce O O O O O Ce Ce", "tags": "1000110101101101010001000110101111010011010010111001100011011011001000101211222212112122121222211111122121122121211221122221211112122112111222121111111111111111111111", "positions_angstrom": [[0.02, 3.838, 12.374], [0.661, 9.747, 8.147], [6.392, 0.08, 5.882], [7.056, 6.276, 7.772], [9.422, 0.784, 11.655], [6.62, 4.455, 9.728], [3.548, 4.322, 8.394], [0.975, 0.282, 13.129], [1.014, 5.761, 5.524], [1.149, 9.902, 10.65], [5.799, 7.654, 12.612], [2.032, 4.522, 5.823], [3.425, 7.284, 11.429], [6.658, 9.312, 9.949], [0.21, 8.219, 6.029], [8.74, 2.018, 9.409], [8.786, 9.761, 6.872], [3.414, 5.574, 9.438], [6.623, 9.384, 8.297], [3.448, 2.837, 9.042], [7.683, 5.137, 8.703], [4.568, 8.382, 11.822], [4.848, 4.446, 7.425], [6.923, 8.059, 5.947], [3.56, 4.6, 5.172], [0.011, 5.727, 9.43], [5.208, 3.964, 12.016], [0.083, 6.417, 7.936], [1.87, 9.622, 9.214], [8.781, 2.547, 7.897], [7.522, 8.112, 10.702], [3.812, 1.98, 13.223], [2.627, 6.864, 10.086], [2.586, 8.173, 9.113], [0.452, 0.403, 5.769], [2.342, 9.306, 17.815], [10.4, 6.648, 6.326], [6.131, 1.59, 6.45], [0.618, 4.238, 9.836], [8.399, 7.704, 13.265], [1.228, 3.154, 5.374], [1.143, 3.556, 11.242], [7.602, 1.926, 7.009], [0.953, 1.858, 6.335], [1.029, 6.608, 10.366], [5.069, 4.354, 5.818], [8.904, 5.722, 9.685], [5.142, 9.035, 10.439], [7.519, 2.795, 11.566], [2.431, 1.623, 6.945], [10.278, 2.245, 7.39], [0.58, 0.61, 11.571], [8.17, 1.487, 10.821], [3.51, 1.493, 8.137], [5.62, 2.829, 5.498], [5.017, 1.381, 7.603], [7.324, 7.249, 12.131], [6.666, 4.212, 11.371], [8.871, 6.285, 5.839], [3.836, 3.587, 12.862], [1.194, 1.959, 10.954], [7.275, 6.494, 6.181], [7.304, 5.599, 11.971], [10.213, 3.724, 13.963], [2.263, 4.556, 7.435], [8.531, 4.134, 7.765], [7.135, 0.275, 10.52], [10.399, 9.663, 6.702], [6.222, 5.468, 5.426], [3.064, 0.186, 8.946], [9.403, 5.056, 14.456], [7.186, 9.444, 6.762], [4.228, 1.028, 16.159], [3.971, 10.297, 23.816], [7.494, 1.054, 16.044], [9.127, 7.913, 19.607], [9.207, 2.651, 21.815], [7.467, 7.857, 23.771], [7.473, 10.3, 23.819], [5.718, 3.898, 23.399], [5.757, 2.779, 19.698], [7.47, 1.24, 22.294], [3.956, 3.984, 19.922], [7.462, 1.663, 20.283], [3.969, 2.604, 23.766], [2.3, 8.174, 19.762], [3.973, 6.485, 22.293], [9.22, 0.121, 22.005], [0.301, 6.65, 20.087], [3.968, 5.048, 23.824], [2.102, 6.821, 18.319], [2.213, 2.644, 21.814], [0.473, 5.044, 23.829], [9.215, 7.898, 21.813], [5.722, 0.122, 22.002], [5.408, 3.923, 17.834], [7.498, 4.028, 19.445], [7.047, 6.236, 15.932], [9.03, 2.443, 16.345], [7.458, 6.804, 20.205], [5.869, 1.281, 18.201], [5.723, 9.15, 23.391], [5.716, 2.648, 21.811], [4.018, 0.236, 18.288], [7.468, 5.049, 23.828], [9.16, 2.77, 19.691], [7.406, 9.229, 19.492], [0.463, 2.602, 23.769], [9.217, 3.899, 23.403], [2.185, 7.763, 16.393], [5.722, 5.369, 22.009], [5.771, 6.593, 18.145], [7.47, 6.488, 22.299], [3.98, 6.759, 20.139], [9.064, 6.4, 18.018], [2.224, 9.146, 23.392], [0.474, 6.482, 22.296], [7.47, 10.079, 17.555], [0.921, 6.097, 16.211], [2.229, 7.894, 21.807], [7.463, 2.606, 23.772], [3.977, 7.855, 23.764], [9.222, 5.372, 22.016], [5.766, 8.018, 19.667], [3.97, 1.236, 22.291], [0.454, 5.409, 18.365], [0.515, 4.007, 19.851], [9.3, 2.392, 14.304], [0.409, 1.505, 20.119], [0.479, 7.853, 23.763], [5.503, 9.176, 17.704], [2.222, 5.366, 22.006], [9.221, 9.151, 23.396], [7.493, 8.791, 15.988], [10.471, 0.818, 16.098], [0.471, 10.293, 23.822], [7.256, 5.135, 17.728], [2.257, 2.903, 19.652], [0.505, 9.167, 19.87], [2.218, 0.118, 22.003], [0.469, 1.234, 22.296], [2.219, 3.898, 23.399], [0.423, 8.655, 15.276], [5.723, 7.897, 21.807], [3.67, 8.747, 15.409], [2.321, 1.432, 18.229], [9.659, 3.812, 17.742], [5.538, 7.669, 16.239], [2.593, 3.984, 11.831], [3.71, 6.342, 16.401], [4.014, 9.295, 19.79], [7.407, 3.63, 16.353], [5.828, 2.3, 16.452], [2.395, 4.646, 15.75], [3.285, 0.226, 14.307], [3.942, 5.441, 18.468], [8.938, 1.341, 18.185], [9.328, 9.161, 17.893], [0.437, 0.148, 18.292], [1.016, 3.535, 14.899], [3.724, 4.354, 14.277], [3.962, 9.555, 12.733], [2.25, 4.242, 17.869], [4.058, 1.446, 20.071], [9.764, 10.267, 14.47], [8.984, 6.932, 15.327]]}, "structure_after_r2SCAN": {"cell_angstrom": [10.5, 10.5, 29.0], "elements": "O O O O O O Si O O O O Si O Si O O O O O O Si Si O O O Si O O Si Si O O Si O O O Si Si O O O Si O Si O Si O O O O O Si Si Si O O Si Si O Si O Si O Si O O O Si O O O Si O O O Hf O O O Hf Hf Hf O O O Hf Hf O O O O O O O O O O O Hf O O Hf O Hf O Hf O O Hf Hf O O Hf O O Hf Hf Hf O O O O O Hf Hf Hf O O O O O O Hf O O O Hf Hf O O Hf Hf O O O O O Sc O O O O Sc Sc Ce Sc O O Ce O O O O O Ce Ce", "tags": "1000110101101101010001000110101111010011010010111001100011011011001000101211222212112122121222211111122121122121211221122221211112122112111222121111111111111111111111", "positions_angstrom": [[-0.227, 4.037, 12.058], [0.661, 9.747, 8.147], [6.392, 0.08, 5.882], [7.056, 6.276, 7.772], [9.252, 0.685, 11.521], [6.575, 4.438, 9.66], [3.548, 4.322, 8.394], [0.714, 0.25, 13.054], [1.014, 5.761, 5.524], [1.099, 9.924, 10.619], [5.736, 7.641, 12.537], [2.032, 4.522, 5.823], [3.34, 7.232, 11.449], [6.561, 9.265, 9.901], [0.21, 8.219, 6.029], [8.665, 1.977, 9.383], [8.786, 9.761, 6.872], [3.406, 5.575, 9.434], [6.623, 9.384, 8.297], [3.448, 2.837, 9.042], [7.683, 5.137, 8.703], [4.499, 8.338, 11.723], [4.848, 4.446, 7.425], [6.923, 8.059, 5.947], [3.56, 4.6, 5.172], [-0.013, 5.71, 9.399], [5.081, 3.988, 11.908], [0.083, 6.417, 7.936], [1.862, 9.627, 9.21], [8.781, 2.547, 7.897], [7.437, 8.05, 10.578], [3.651, 1.849, 12.705], [2.575, 6.832, 10.081], [2.534, 8.157, 9.135], [0.452, 0.403, 5.769], [1.782, 9.461, 17.261], [10.4, 6.648, 6.326], [6.131, 1.59, 6.45], [0.624, 4.214, 9.666], [8.368, 7.72, 13.016], [1.228, 3.154, 5.374], [1.023, 3.594, 11.13], [7.602, 1.926, 7.009], [0.953, 1.858, 6.335], [0.99, 6.552, 10.381], [5.069, 4.354, 5.818], [8.887, 5.714, 9.689], [5.045, 8.897, 10.299], [7.353, 2.745, 11.49], [2.431, 1.623, 6.945], [10.278, 2.245, 7.39], [0.42, 0.597, 11.505], [8.004, 1.449, 10.744], [3.51, 1.493, 8.137], [5.62, 2.829, 5.498], [5.017, 1.381, 7.603], [7.231, 7.198, 11.99], [6.548, 4.181, 11.285], [8.871, 6.285, 5.839], [3.732, 3.46, 12.69], [1.001, 1.988, 10.954], [7.275, 6.494, 6.181], [7.195, 5.559, 11.894], [9.919, 3.719, 13.605], [2.263, 4.556, 7.435], [8.531, 4.134, 7.765], [6.956, 0.231, 10.523], [10.399, 9.663, 6.702], [6.222, 5.468, 5.426], [3.064, 0.186, 8.946], [9.01, 4.864, 14.318], [7.186, 9.444, 6.762], [3.634, 1.204, 15.69], [3.394, 10.494, 23.259], [6.723, 1.477, 15.487], [8.596, 8.097, 19.079], [8.63, 2.847, 21.258], [6.89, 8.053, 23.214], [6.896, 10.496, 23.262], [5.141, 4.094, 22.842], [5.203, 2.991, 19.157], [6.892, 1.436, 21.737], [3.388, 4.168, 19.462], [6.876, 1.858, 19.726], [3.391, 2.801, 23.209], [1.772, 8.375, 19.212], [3.396, 6.681, 21.736], [8.643, 0.317, 21.448], [-0.268, 6.826, 19.557], [3.39, 5.244, 23.267], [1.556, 6.961, 17.817], [1.636, 2.84, 21.256], [-0.104, 5.24, 23.271], [8.638, 8.094, 21.256], [5.145, 0.318, 21.444], [4.8, 4.23, 17.347], [6.961, 4.22, 18.872], [6.621, 6.764, 15.594], [8.351, 2.708, 15.782], [6.878, 6.974, 19.567], [5.255, 1.594, 17.627], [5.145, 9.346, 22.834], [5.139, 2.844, 21.254], [3.485, 0.483, 17.702], [6.891, 5.245, 23.271], [8.593, 2.921, 19.138], [6.82, 9.476, 18.93], [-0.114, 2.798, 23.212], [8.64, 4.095, 22.846], [1.596, 7.849, 15.911], [5.144, 5.565, 21.452], [5.049, 6.868, 17.618], [6.893, 6.684, 21.742], [3.399, 6.978, 19.634], [8.587, 6.497, 17.496], [1.646, 9.343, 22.834], [-0.103, 6.678, 21.739], [6.988, 10.424, 16.986], [0.422, 6.063, 15.763], [1.652, 8.09, 21.25], [6.885, 2.802, 23.214], [3.4, 8.051, 23.207], [8.644, 5.568, 21.459], [5.237, 8.284, 19.137], [3.392, 1.432, 21.734], [-0.076, 5.49, 17.916], [-0.02, 4.171, 19.421], [8.958, 2.416, 13.82], [-0.173, 1.662, 19.534], [-0.099, 8.049, 23.206], [5.126, 9.433, 16.932], [1.644, 5.562, 21.449], [8.644, 9.347, 22.839], [7.596, 9.479, 15.146], [9.658, 0.862, 15.677], [-0.106, 10.49, 23.265], [6.593, 5.478, 17.308], [1.706, 3.027, 19.143], [-0.028, 9.336, 19.315], [1.641, 0.314, 21.445], [-0.108, 1.43, 21.739], [1.642, 4.094, 22.842], [-0.074, 8.568, 14.981], [5.145, 8.093, 21.25], [3.122, 8.778, 14.986], [1.76, 1.589, 17.671], [9.259, 3.839, 17.248], [4.817, 7.767, 15.724], [2.446, 4.019, 11.802], [3.118, 6.36, 15.832], [3.524, 9.486, 19.14], [6.827, 4.023, 15.915], [5.134, 2.75, 15.816], [2.071, 4.62, 15.408], [2.889, 0.27, 13.9], [3.342, 5.624, 18.062], [8.253, 1.519, 17.623], [8.728, 9.304, 17.429], [-0.126, 0.299, 17.715], [0.793, 3.521, 14.408], [3.719, 3.892, 14.27], [3.96, 9.581, 12.546], [1.736, 4.352, 17.437], [3.473, 1.636, 19.521], [9.01, 10.202, 14.092], [8.787, 6.881, 15.061]]}, "run_times": ["melt and quench of 2 cells with the learned potential PET-MAD, 64 runs (166 atoms): 2,159 to 4,455 s each on 4 vCPUs (AMD EPYC, Intel Xeon).", "r²SCAN relaxation, 127 runs (166 atoms): 387 to 5,953 s each on 16 vCPUs (AMD EPYC, Intel Xeon).", "HSE06 single point, 4 runs (166 atoms): 468 to 1,099 s each on 16 vCPUs (AMD EPYC, Intel Xeon)."]}